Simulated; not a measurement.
{"series": "Knocking atoms off bare TiN(100), then modified (added F: 4 in the cell, or 5.6 per nm²), along the normal", "what_changes": "the kicked atoms", "about": "These values are gathered from the members' own records, and the series may have further members that aren't given here. A pair of members is compared in the methods that have both. The methods disagree on it if two put it in opposite orders, each by more than any stated margin, and it's otherwise too close to tell if one is within that margin. Signs are counted likewise. A percentage is null where the mean size is within the margin. Agreement between methods doesn't show that they're right.", "quantities": [{"quantity": "the least kick that takes it off, in eV", "methods_and_checks": ["Molecular dynamics in r²SCAN in VASP, on few k-points, with each threshold found to within 3%. Where surfaces are compared, each has one site, chosen for its few bonds to the host, and beside a foreign atom if any is. It needn't be the easiest site. A group's atoms all get the same velocity, and the threshold for a recoil of just one of them could be quite different. A sample was searched again in other functionals. Three thresholds in r²SCAN were checked against electron-beam damage. A threshold's largest part is the energy to free an atom, which was checked by 24 elements' cohesive energies, without zero-point or spin–orbit terms. In r²SCAN those are a mean of 0.36 eV (6%) off, and the differences between elements 0.51 eV (25%), of which 94% have the right sign. The three thresholds meet the marks that were set beforehand, and those differences miss theirs, of 20%. Neither check has a surface of this sort, so it's unchecked."], "members": [{"member": "F from atom 64, with 1 bond to Ti", "note": "Its own record lists doubts.", "r²SCAN": 6.34}, {"member": "TiF from atom 49, with 5 bonds to N", "r²SCAN": 8.26}]}, {"quantity": "the frozen removal energy, in eV", "methods_and_checks": ["In VASP, on few k-points. The energy to take the kicked atoms far away with every atom frozen, theirs and the slab's, as single points on the r²SCAN structure. The slab and the free atoms are each neutral, and each the lowest that a few starting spins led to. The other methods start from r²SCAN's electronic states, and only rVV10 has long-range dispersion. Nothing relaxes, so it's more than a desorption energy. It can't be measured."], "members": [{"member": "F from atom 64, with 1 bond to Ti", "note": "Its own record lists doubts.", "r²SCAN": 6.03, "r²SCAN+rVV10": 6.09, "PBEsol": 6.2, "RPBE": 5.67}, {"member": "TiF from atom 49, with 5 bonds to N", "r²SCAN": 8.2, "r²SCAN+rVV10": 8.55, "PBEsol": 9.12, "RPBE": 7.4}], "agreement": {"margin": 0.1, "all methods": {"on_each_member's_sign": {"agree": 2, "disagree": 0}, "on_each_pair's_order": {"agree": 1, "disagree": 0}}, "r²SCAN+rVV10 against r²SCAN": {"on_each_member's_sign": {"agree": 2, "disagree": 0}, "on_each_pair's_order": {"agree": 1, "disagree": 0}, "mean_difference": 0.205, "mean_absolute_difference_as_percent_of_the_mean_size": 2.9, "mean_absolute_difference_in_changes_between_members_as_percent_of_their_mean_size": 13.4}, "PBEsol against r²SCAN": {"on_each_member's_sign": {"agree": 2, "disagree": 0}, "on_each_pair's_order": {"agree": 1, "disagree": 0}, "mean_difference": 0.545, "mean_absolute_difference_as_percent_of_the_mean_size": 7.7, "mean_absolute_difference_in_changes_between_members_as_percent_of_their_mean_size": 34.6}, "RPBE against r²SCAN": {"on_each_member's_sign": {"agree": 2, "disagree": 0}, "on_each_pair's_order": {"agree": 1, "disagree": 0}, "mean_difference": -0.58, "mean_absolute_difference_as_percent_of_the_mean_size": 8.2, "mean_absolute_difference_in_changes_between_members_as_percent_of_their_mean_size": 20.3}}}]}